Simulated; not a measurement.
{"formula": "V3Ga", "space_group": "Fm-3m", "property": "magnetocrystalline anisotropy and orbital moments", "method": {"name": "r²SCAN with spin–orbit coupling, by second variation with a local stand-in for r²SCAN's exchange–correlation kernel in the spins' response", "program": "dft", "known_error": "Our tests hardly cover such a crystal, and so don't give its error."}, "notes": ["The crystal and its order are cubic, so to second order in the coupling no direction is favoured. The fourth-order constant that is left isn't calculated.", "Orbital moments are means over a site's atoms, within atomic spheres, in second variation, and positive where parallel to the atom's spin.", "The finest k-mesh has 343 points, with 44 empty bands and a smearing of 0.05 eV.", "The remaining notes are on the crystal's structure and ground state.", "r²SCAN can choose the wrong magnetic order, or give one to a crystal that really has none."], "caution": "Some of these results are doubtful; see the notes after them.", "values": {"anisotropy_constant_MJ_per_m3": null, "orbital_moments_μB": {"spins along a": {"V2": -0.021}}}, "structure": {"cell": {"a": 6.066}, "sites": [["V", "4a", 0, 0, 0], ["V", "8c", 0.25, 0.25, 0.25], ["Ga", "4b", 0.5, 0.5, 0.5]], "relaxed_in": "r²SCAN", "starting_structure": "a calculated one from the Open Quantum Materials Database"}, "ground_state": {"method": "r²SCAN", "program": "dft", "energy_above_hull_meV_per_atom": 0, "magnetic_order": "antiferromagnetic"}, "notes_on_the_results": {"notes": ["In the calculated order, spins are opposed in all of the V2–V2 pairs at 3.03 Å and in none at 4.29 Å. An element's sites are numbered as they come in the structure. The real crystal's pattern can be another.", "These values may be far off, even in sign, since it is an insulator whose V has 0 of one spin's d orbitals, and none of the other's, over 80% full.", "Spin–orbit coupling is added to the collinear state by second variation. In r²SCAN the spin moments within atomic spheres are V2 ±1.84 μB. Without spin–orbit coupling, and on a rough k-mesh, the gap is about 0.3 eV.", "The remaining notes are on the crystal's structure and ground state.", "Calculated moments can open a gap as narrow as this crystal's in one that is really a metal, as r²SCAN's do in TaSe₂, though a real gap may also be wider."]}, "run_times": {"this_property": ["r²SCAN single point with force-theorem magnetic anisotropy (4 atoms, 7×7×7 k-mesh, spin-polarised): 17 s on 4 vCPUs (Intel Xeon)."]}}